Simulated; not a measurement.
{"material": "amorphous Si₀.₇Y₀.₃O₁.₈₅ on GaN", "family": "amorphous insulators on GaN and silicon carbide", "design": {"channel": "GaN", "host": "Si", "guest": "Y", "share": 0.3, "nitrogen": 0}, "what": "one cell of amorphous Si₀.₇Y₀.₃O₁.₈₅", "formula": "Y12O74Si28", "method": "Quenched from the melt with the learned potential PET-MAD, which also gave the vibrations, and relaxed with its cell in r²SCAN (our DFT code). The gap with vibrations is from one snapshot, so its difference from the gap at rest is noisy. A gap is at Γ. It passes over one filled level for every 20 anions, and up to as many empty ones that are spread over fewer than ten atoms. The optical permittivity is from r²SCAN in VASP.", "check_against_measurements": {"summary": "Barriers for holes were compared with 18 photoemission values from three groups, mostly of simple oxides on GaN. A change of insulator within one group's values was 0.63 eV off, against 1.03 eV for predicting no change, but among the metal oxides alone it was hardly better than predicting no change. Barriers for electrons failed the same check (1.6 eV off, no better than no change), and oxynitrides, the interface's own dipole and the other properties are unchecked.", "properties": {"barrier for holes": {"bar": "missed, with an error in a change of 0.63 eV, where 0.5 was allowed and predicting no change gives 1.03", "least_change_taken_as_resolved": "0.65 eV"}}, "failed": {"barrier for electrons": "an error in a change of 1.63 eV, against a bar of 0.50 and 1.60 for predicting no change"}}, "caveats": ["The hybrid's gaps of these glasses can miss those of real films by about 2 eV either way. Silica's is 9.9 eV against a measured 8.9 (Afanas'ev and Stesmans, 2000), and MgO's barriers on GaN are 2.3 eV for holes and 0.1 for electrons, against a measured 1.2 and 2.8 (Supardan and colleagues, 2019)."], "caution": "Some of these results are doubtful; see the notes after them.", "quench_ps": 14.1, "partly_crystallised": false, "density_g_cm3": 3.215, "optical_permittivity_zz": 2.641, "gap_ev": {"r2scan": 5.362, "hse06": 6.444, "dielectric_dependent_pbe0": 8.456, "dielectric_dependent_pbe0_with_vibrations": 8.099}, "cations": {"Si": {"anions_around": 4.036, "median_bond_angstrom": 1.63}, "Y": {"anions_around": 6.583, "median_bond_angstrom": 2.317}}, "largest_force_left_ev_angstrom": 0.056, "structure_from_learned_potential": {"lattice_angstrom": [[11.707, 0.0, 0.0], [0.0, 11.707, 0.0], [0.0, 0.0, 11.707]], "sites_fractional": [["Si", 0.4508, 0.4497, 0.5839], ["O", 0.6848, 0.0907, 0.9936], ["O", 0.6644, 0.5187, 0.3095], ["O", 0.6852, 0.6721, 0.7372], ["O", 0.4829, 0.7629, 0.5639], ["O", 0.7798, 0.6141, 0.1346], ["Si", 0.8457, 0.2778, 0.2633], ["Si", 0.5826, 0.5786, 0.4049], ["O", 0.0275, 0.4059, 0.4223], ["Y", 0.9491, 0.0316, 0.5101], ["O", 0.1381, 0.664, 0.0413], ["O", 0.8828, 0.5816, 0.7367], ["Y", 0.4757, 0.1475, 0.8937], ["Y", 0.8281, 0.7331, 0.5812], ["O", 0.9638, 0.9678, 0.8697], ["O", 0.6012, 0.1862, 0.754], ["O", 0.5368, 0.5351, 0.9159], ["Y", 0.0231, 0.7833, 0.3629], ["O", 0.6998, 0.0777, 0.4397], ["O", 0.5391, 0.0801, 0.2691], ["Si", 0.5901, 0.8108, 0.4939], ["Si", 0.7518, 0.5619, 0.7783], ["O", 0.9078, 0.2418, 0.527], ["O", 0.9554, 0.6288, 0.4712], ["Si", 0.6359, 0.4528, 0.9573], ["Si", 0.1965, 0.6988, 0.167], ["O", 0.4017, 0.4544, 0.1755], ["O", 0.1408, 0.4034, 0.1803], ["O", 0.0409, 0.4821, 0.6287], ["O", 0.33, 0.6696, 0.1709], ["O", 0.3379, 0.1952, 0.26], ["O", 0.0651, 0.195, 0.8302], ["O", 0.5623, 0.504, 0.5186], ["O", 0.1202, 0.1978, 0.4713], ["Si", 0.6739, 0.9563, 0.9536], ["Y", 0.3172, 0.7174, 0.6151], ["O", 0.5658, 0.9001, 0.3931], ["O", 0.9536, 0.2055, 0.3205], ["O", 0.9661, 0.5126, 0.0467], ["Si", 0.0131, 0.2685, 0.4325], ["Si", 0.4299, 0.5826, 0.2094], ["O", 0.1839, 0.0075, 0.0105], ["Y", 0.2995, 0.3277, 0.0951], ["O", 0.7367, 0.9613, 0.2567], ["O", 0.3412, 0.8428, 0.9967], ["O", 0.0874, 0.9841, 0.6372], ["Si", 0.8042, 0.1438, 0.0445], ["Si", 0.8176, 0.9223, 0.1538], ["O", 0.2976, 0.9283, 0.5857], ["O", 0.3818, 0.7967, 0.7736], ["Si", 0.2936, 0.7876, 0.8795], ["Si", 0.1625, 0.911, 0.5459], ["Si", 0.9944, 0.4994, 0.7579], ["Y", 0.6664, 0.0736, 0.6198], ["O", 0.3728, 0.3824, 0.4975], ["Si", 0.8616, 0.5998, 0.0236], ["O", 0.5029, 0.3762, 0.6942], ["O", 0.11, 0.9496, 0.4232], ["Y", 0.3007, 0.2309, 0.437], ["Si", 0.4227, 0.1049, 0.1962], ["Si", 0.636, 0.0095, 0.3391], ["O", 0.2317, 0.4593, 0.9651], ["Si", 0.1747, 0.5784, 0.9375], ["O", 0.8921, 0.8643, 0.4661], ["O", 0.5511, 0.6259, 0.152], ["O", 0.9252, 0.8429, 0.1852], ["O", 0.7782, 0.2128, 0.1623], ["O", 0.74, 0.9298, 0.8306], ["O", 0.6956, 0.2793, 0.5981], ["O", 0.8787, 0.0335, 0.0889], ["O", 0.3301, 0.0688, 0.7694], ["O", 0.286, 0.6454, 0.8809], ["O", 0.1553, 0.7719, 0.5396], ["O", 0.6315, 0.3349, 0.8866], ["O", 0.1808, 0.84, 0.152], ["O", 0.656, 0.4357, 0.0927], ["Si", 0.631, 0.3234, 0.7344], ["O", 0.4581, 0.6042, 0.3475], ["O", 0.7611, 0.5356, 0.9235], ["Y", 0.3864, 0.4649, 0.8413], ["Y", 0.0248, 0.8462, 0.0016], ["O", 0.8588, 0.2129, 0.9391], ["O", 0.5452, 0.9404, 0.9129], ["O", 0.9521, 0.3866, 0.8238], ["O", 0.7633, 0.3092, 0.3714], ["O", 0.0851, 0.5705, 0.8328], ["O", 0.3738, 0.5425, 0.6557], ["O", 0.9043, 0.7128, 0.966], ["O", 0.9077, 0.3865, 0.2067], ["O", 0.4429, 0.1652, 0.0754], ["O", 0.5078, 0.9811, 0.6676], ["O", 0.3773, 0.3007, 0.9134], ["Si", 0.8718, 0.9388, 0.7709], ["Si", 0.7913, 0.3225, 0.5081], ["O", 0.3556, 0.9836, 0.174], ["O", 0.6777, 0.8614, 0.5895], ["O", 0.8472, 0.0368, 0.6727], ["O", 0.654, 0.6946, 0.443], ["Si", 0.0188, 0.4039, 0.1222], ["O", 0.7303, 0.8764, 0.0521], ["Si", 0.6642, 0.5494, 0.1742], ["Si", 0.2696, 0.9283, 0.0825], ["Y", 0.5678, 0.824, 0.7543], ["Si", 0.9808, 0.272, 0.9008], ["O", 0.8362, 0.4525, 0.5291], ["O", 0.9022, 0.8202, 0.7145], ["O", 0.1225, 0.6596, 0.2708], ["O", 0.3912, 0.1281, 0.5511], ["Si", 0.3804, 0.0304, 0.6449], ["O", 0.7084, 0.4433, 0.7284], ["O", 0.1672, 0.8351, 0.8546], ["Y", 0.1444, 0.0346, 0.8189], ["Si", 0.9684, 0.4983, 0.5088], ["O", 0.0329, 0.304, 0.0251]]}, "structure_after_r2scan": {"lattice_angstrom": [[11.59, 0.257, -0.48], [0.257, 12.012, 0.085], [-0.48, 0.085, 11.294]], "sites_fractional": [["Si", 0.446, 0.4554, 0.5769], ["O", 0.697, 0.1021, 0.9874], ["O", 0.6683, 0.5091, 0.333], ["O", 0.6631, 0.6711, 0.7584], ["O", 0.4761, 0.7785, 0.5373], ["O", 0.7899, 0.5894, 0.164], ["Si", 0.852, 0.2649, 0.2832], ["Si", 0.586, 0.5789, 0.4173], ["O", 0.0196, 0.3935, 0.4474], ["Y", 0.907, 0.0182, 0.4812], ["O", 0.1359, 0.6778, 0.0532], ["O", 0.8629, 0.5776, 0.7478], ["Y", 0.4311, 0.1429, 0.8699], ["Y", 0.8271, 0.7287, 0.5982], ["O", 0.9583, 0.9813, 0.8722], ["O", 0.5779, 0.1891, 0.7529], ["O", 0.5275, 0.5116, 0.9243], ["Y", 0.0071, 0.7676, 0.3623], ["O", 0.7107, 0.0675, 0.4447], ["O", 0.5634, 0.0857, 0.2541], ["Si", 0.5927, 0.8125, 0.4846], ["Si", 0.7333, 0.5572, 0.7922], ["O", 0.9177, 0.2404, 0.5651], ["O", 0.9477, 0.6154, 0.4789], ["Si", 0.6373, 0.4353, 0.9703], ["Si", 0.2173, 0.7377, 0.1642], ["O", 0.4019, 0.4575, 0.1743], ["O", 0.1602, 0.3764, 0.2322], ["O", 0.0382, 0.4829, 0.6562], ["O", 0.3428, 0.6791, 0.1518], ["O", 0.344, 0.1831, 0.2406], ["O", 0.0633, 0.2003, 0.8379], ["O", 0.5623, 0.5129, 0.5357], ["O", 0.1458, 0.2078, 0.502], ["Si", 0.6708, 0.977, 0.9453], ["Y", 0.314, 0.7137, 0.5554], ["O", 0.5843, 0.8964, 0.3724], ["O", 0.9564, 0.1882, 0.3588], ["O", 0.9813, 0.5024, 0.0833], ["Si", 0.0206, 0.2583, 0.4734], ["Si", 0.4341, 0.5817, 0.2029], ["O", 0.2637, 0.0361, 0.9592], ["Y", 0.3072, 0.3232, 0.0874], ["O", 0.7668, 0.961, 0.2648], ["O", 0.3644, 0.8342, 0.9648], ["O", 0.0688, 0.9879, 0.6179], ["Si", 0.8148, 0.1459, 0.0555], ["Si", 0.8352, 0.9237, 0.1502], ["O", 0.2794, 0.9465, 0.5366], ["O", 0.3614, 0.7815, 0.7382], ["Si", 0.2884, 0.7815, 0.8541], ["Si", 0.1412, 0.9209, 0.5232], ["Si", 0.9847, 0.5056, 0.7812], ["Y", 0.6434, 0.0777, 0.6223], ["O", 0.3812, 0.3912, 0.473], ["Si", 0.862, 0.5768, 0.0477], ["O", 0.4915, 0.3797, 0.6957], ["O", 0.0662, 0.9454, 0.3971], ["Y", 0.2883, 0.2583, 0.4016], ["Si", 0.4387, 0.1043, 0.1784], ["Si", 0.6536, 0.0043, 0.3311], ["O", 0.2278, 0.4697, 0.9779], ["Si", 0.1749, 0.5902, 0.9528], ["O", 0.8789, 0.8429, 0.4739], ["O", 0.5588, 0.6137, 0.154], ["O", 0.9336, 0.8284, 0.1779], ["O", 0.7805, 0.2029, 0.1784], ["O", 0.7263, 0.9514, 0.8172], ["O", 0.6972, 0.276, 0.614], ["O", 0.8937, 0.0356, 0.1014], ["O", 0.3023, 0.0827, 0.7209], ["O", 0.2764, 0.6466, 0.8805], ["O", 0.141, 0.7843, 0.5357], ["O", 0.6437, 0.3229, 0.8965], ["O", 0.2086, 0.8666, 0.1121], ["O", 0.6635, 0.4203, 0.1128], ["Si", 0.6228, 0.3203, 0.7437], ["O", 0.4594, 0.6088, 0.3475], ["O", 0.7569, 0.518, 0.9425], ["Y", 0.3698, 0.4683, 0.832], ["Y", 0.002, 0.8071, 0.9436], ["O", 0.8759, 0.226, 0.9672], ["O", 0.5382, 0.9613, 0.9046], ["O", 0.9573, 0.3964, 0.8535], ["O", 0.769, 0.302, 0.3869], ["O", 0.063, 0.5938, 0.8556], ["O", 0.3595, 0.5474, 0.6353], ["O", 0.8823, 0.6856, 0.9774], ["O", 0.9225, 0.358, 0.2198], ["O", 0.4513, 0.1761, 0.0602], ["O", 0.4874, 0.9834, 0.6509], ["O", 0.3523, 0.3065, 0.8943], ["Si", 0.8603, 0.9491, 0.7702], ["Si", 0.796, 0.3173, 0.5312], ["O", 0.398, 0.9775, 0.1506], ["O", 0.6725, 0.8574, 0.5973], ["O", 0.8351, 0.0322, 0.6582], ["O", 0.6582, 0.6914, 0.4526], ["Si", 0.0387, 0.3869, 0.1543], ["O", 0.7372, 0.8912, 0.0439], ["Si", 0.6707, 0.533, 0.1921], ["Si", 0.3089, 0.9335, 0.0456], ["Y", 0.5484, 0.8294, 0.7487], ["Si", 0.9936, 0.2759, 0.9208], ["O", 0.8314, 0.446, 0.5486], ["O", 0.8955, 0.8185, 0.7527], ["O", 0.1727, 0.7192, 0.2905], ["O", 0.3938, 0.1365, 0.5107], ["Si", 0.3616, 0.0426, 0.602], ["O", 0.6931, 0.4429, 0.7379], ["O", 0.1606, 0.8405, 0.8429], ["Y", 0.1339, 0.0415, 0.8001], ["Si", 0.9608, 0.4893, 0.5265], ["O", 0.0694, 0.3027, 0.0453]]}, "notes_on_the_results": {"known_limit": "Against 12 measured cases on GaN and SiC, ten of this method's conduction edges were within about 0.8 eV, as often high as low. MgO's was about 3 eV too low, and that of an oxide of Al and Ti 1.5 eV too high. So a change in the barrier for electrons between insulators was no better than predicting none. "}, "run_times": ["r²SCAN and HSE06 on the channel's crystal in our DFT code (4 atoms): 11 s on 16 vCPUs (Intel Xeon).", "melt, quench and vibrations of the glass with PET-MAD, 6 runs (114 atoms): 1,018 to 1,078 s each on 4 vCPUs (Intel Xeon).", "r²SCAN relaxation of the glass in our DFT code, 6 runs (114 atoms): 362 to 572 s each on 16 vCPUs (AMD EPYC, Intel Xeon).", "levels of the glass in our DFT code, once with HSE06 and twice with dielectric-dependent PBE0, 6 runs (114 atoms): 192 to 746 s each on 16 vCPUs (AMD EPYC, Intel Xeon).", "melt and quench of the insulator on the channel with PET-MAD, 10 runs (291 atoms): 843 to 1,923 s each on 16 vCPUs (AMD EPYC, Intel Xeon).", "r²SCAN relaxation of the stack in our DFT code, 10 runs (381 atoms): 262 to 551 s each on 16 vCPUs (AMD EPYC, Intel Xeon)."]}